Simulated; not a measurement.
{"formula": "MnFeAl2", "space_group": "I4/mmm", "property": "altermagnetism and spin splitting", "method": {"name": "r²SCAN", "program": "dft", "known_error": "Its classing of a given order agreed with a second analysis for all 137 antiferromagnets in our tests, so it is as sure as the calculated order and structure."}, "notes": ["These values belong to the calculated collinear order, which may well not be the real one, and another order would have others.", "In the calculated order, spins are parallel out to 2.69 Å, and opposed in all of the Fe–Mn pairs at 3.69 Å and in none of the Fe–Fe pairs at 3.81 Å. The real crystal's pattern can be another.", "The remaining notes are on the crystal's structure and ground state.", "r²SCAN can give a metal moments that are too large, or that the real one lacks, and can choose the wrong order."], "caution": "The crystal's structure or ground state is in some doubt; see the notes after the results.", "values": {"is_altermagnet": false, "largest_spin_moment_within_a_sphere_μB": 3.24}, "structure": {"cell": {"a": 3.808, "c": 7.378}, "sites": [["Mn", "2a", 0, 0, 0], ["Fe", "2b", 0, 0, 0.5], ["Al", "4d", 0, 0.5, 0.25]], "relaxed_in": "r²SCAN", "starting_structure": "a calculated one from the Alexandria database"}, "ground_state": {"method": "r²SCAN", "program": "dft", "energy_above_hull_meV_per_atom": 0, "magnetic_order": "antiferromagnetic"}, "notes_on_the_results": {"notes": ["It isn't an altermagnet, since a translation takes one spin's atoms to the other's, which makes the two spins' bands the same at every k-point. None of the orders that were searched is one.", "The remaining notes are on the crystal's structure and ground state.", "The crystal's relaxation began in space group Fm-3m with 4 atoms in the primitive cell, and didn't keep that symmetry.", "Against the structure on which the magnetic orders were first compared, the lowest one's relaxation strains the crystal by up to 18.7%."]}}